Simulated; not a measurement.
{"formula": "HfNiRu2B", "space_group": "P4/mmm", "property": "electric field gradients and quadrupole couplings", "method": {"name": "r²SCAN", "program": "our DFT code", "known_error": "In our tests on 74 crystals, none a known magnet or with a U, 83 quadrupole couplings lay typically 10% from the measured ones, but small ones can be far off, and in four salts with nearly degenerate d orbitals Fe's Mössbauer splittings were mostly 1.6 to 3 times too large."}, "notes": ["The gradients are for atoms at rest. Vzz is the tensor's principal value of largest size. A coupling is the size of eQVzz/h, for the isotope's tabulated quadrupole moment Q (Stone, IAEA, INDC(NDS)-0833, 2021).", "Spin–orbit coupling is left out, which can move the gradients at and beside Hf. In our tests it moved some heavy elements' by next to nothing, and Bi's in Bi₂Se₃ by over half.", "The gradient at Ni is less sure than the known error says. In our repeats of gradients over 0.3 × 10²¹ V/m² that passed our other checks, our DFT code's and VASP's sizes differed by over a quarter at 17 of 48 sites of Ni and 12 of 44 of Ir, against 4% of all others.", "The gradients are those of the magnetic state, whose order, uneven filling of the orbitals or slight distortion can give a site a gradient or an asymmetry that the structure's symmetry forbids. Where it makes a site's atoms differ, the largest is given. An NQR line leaves out the hyperfine field of that order, which would split it."], "caution": "Some of these results are doubtful; see the notes after them.", "structure": {"cell": {"a": 4.124, "c": 3.826}, "sites": [["Hf", "1a", 0, 0, 0], ["Ni", "1c", 0.5, 0.5, 0], ["Ru", "2e", 0, 0.5, 0.5], ["B", "1d", 0.5, 0.5, 0.5]], "relaxed_in": "r²SCAN", "starting_structure": "a calculated one from the Alexandria database"}, "values": {"sites": {"Hf": {"Vzz_1e21_V_per_m2": -7.98, "asymmetry": 0.0, "isotope": "177Hf", "quadrupole_coupling_size_MHz": 650, "highest_NQR_line_MHz": 139}, "Ni": {"Vzz_1e21_V_per_m2": 1.85, "asymmetry": 0.0, "isotope": "61Ni", "quadrupole_coupling_size_MHz": 7.24, "highest_NQR_line_MHz": 3.62}, "Ru": {"Vzz_1e21_V_per_m2": 8.92, "asymmetry": 0.59, "isotope": "101Ru", "quadrupole_coupling_size_MHz": 99.2, "highest_NQR_line_MHz": 28.1}, "B": {"Vzz_1e21_V_per_m2": 0.17, "asymmetry": 0.0, "Vzz_axis": "along c (towards a neighbouring Ni)", "isotope": "11B", "quadrupole_coupling_size_MHz": 0.167, "highest_NQR_line_MHz": 0.083}}}, "ground_state": {"method": "r²SCAN", "program": "our DFT code", "energy_above_hull_meV_per_atom": 35, "magnetic_order": "ferromagnetic"}, "notes_on_the_results": {"notes": ["By Löwdin's projections, B's p orbital along the axis of Vzz holds 0.91 electrons, and the two across it 0.92 each on average. These counts move charge from anions to cations, so they compare only between sites with like neighbours, and to about 0.03 electron. In our tests an imbalance of under 0.2 electron followed the gradient poorly.", "At Hf, Ni and Ru, a coarser mesh of k-points may change the gradient by up to a quarter, or by 0.04 × 10²¹ V/m² where it is small.", "The remaining notes are on the crystal's structure and ground state.", "DFT often gives a metal weak moments that the real one lacks, so this one's may not be real."]}, "run_times": {"this_property": ["Our DFT code, r²SCAN single point with electric field gradients (5 atoms, 5,880 k-points, spin-polarised): 24 s on 16 vCPUs (AMD EPYC).", "Our DFT code, r²SCAN single point with electric field gradients (5 atoms, 2,816 k-points, spin-polarised): 89 s on 4 vCPUs (Intel Xeon).", "Our DFT code, r²SCAN single point (5 atoms, 1,458 k-points, spin-polarised): 69 s on 4 vCPUs (Intel Xeon).", "Together these used 17 vCPU-minutes."]}}